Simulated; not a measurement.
{"material": "amorphous TiO₂ on InGaAs₂", "family": "amorphous insulators on silicon, germanium and other cubic channels", "design": {"channel": "InGaAs2", "host": "Ti", "guest": null, "share": 0.5, "nitrogen": 0}, "what": "one periodic stack of amorphous TiO₂ and InGaAs₂(001), with two interfaces", "formula": "Ga24In24Ti48As40O108", "method": "A stack is periodic, with two abrupt interfaces on InGaAs₂(001), and has no native oxide, interlayer, hydrogen or fixed charge. Both of the channel's faces end in Ga and In. The insulator has just enough extra anions to take the electrons of the faces' cut bonds. The channel is an unstrained, ordered cell of eight atoms, and not a random alloy. The insulator was melted and quenched between the faces by the learned potential PET-MAD, with every mass set to 25 u, under restraints that keep the channel whole, its back bonds free of anions, the anions apart and the film unpolarised. Then r²SCAN relaxed it for up to about eight steps at one k-point, with the channel's inner planes held, and lined up the two sides by the potentials at their atoms. The insulator's edges are medians over 6 cells of the glass alone, which PET-MAD quenched and r²SCAN relaxed. They are from PBE0 with 1/ε∞ of exact exchange, in one snapshot of PET-MAD's zero-point and 300 K vibrations. The channel's edges are HSE06's at r²SCAN's lattice, with the valence edge raised as spin–orbit coupling raises r²SCAN's. The code is our DFT code, but for the channel's lattice and spin–orbit shift and the glass's ε∞, which are VASP's.", "check_against_measurements": {"summary": "This method failed its check, against internal photoemission from one group on 12 channels and photoemission from seven groups on silicon. Between channels, a change in the insulator's conduction edge over the channel's valence edge was 0.68 eV off (root mean square), where 0.5 was allowed and predicting no change gives 0.70. A change of insulator was 0.69 eV off for electrons, against 0.64, and 0.87 for holes, against 0.92. Without silica, both were about twice as far off as predicting no change. Against internal photoemission, the conduction edges of insulators other than silica lay 0.5 eV too low on silicon, on average, and 0.5 eV too high on germanium. Barriers for holes were 0.7 eV too high on average, and Al₂O₃'s and HfO₂'s on silicon 0.9 to 2.3 eV too high. Nine of the alloy channels weren't compared, SiGe among them. The channel's gap, which the barrier for electrons subtracts, is unchecked, as are the density, the permittivity and the bonds.", "properties": {}}, "caveats": ["The potential feels no long-range field, and it sets where the ions near the interface end up, and so the interface's dipole. Melting eight pairs again in r²SCAN moved their mean barriers by up to 0.7 eV, and the standard errors leave that out.", "A stack has a gap if r²SCAN gives it over 0.3 eV at its one k-point. The others are averaged in, and the mean is unsound if they are the majority.", "By our own rule, a cell is partly crystallised if its cations' strongest Bragg peak is over half a perfect crystal's. Glassy ones have 0.15 to 0.4 of it, and some lie between.", "The hybrid's gaps of these glasses can miss those of real films by about 2 eV either way. Silica's is 9.9 eV against a measured 8.9 (Afanas'ev and Stesmans, 2000)."], "this_stack": {"electron_barrier_ev": 1.461, "hole_barrier_ev": 2.679, "r2scan_gap_at_one_k_point_ev": 1.268}, "mean_of_all_stacks": {"electron_barrier_ev": 1.386, "hole_barrier_ev": 2.753, "percent_with_a_gap": 100.0}, "partly_crystallised": false, "strongest_bragg_peak_of_the_cations": 0.206, "mean_atom_of_the_channel_faces": {"bonds_to_insulator_anions": 2.125, "bonds_to_insulator_cations": 0.188, "bonds_along_the_face": 0.0, "share_with_under_four_bonds": 0.0}, "largest_force_left_ev_angstrom": 0.084, "quench_ps": 14.1, "structure_from_learned_potential": {"lattice_angstrom": [[11.782, 0.0, 0.0], [0.0, 11.782, 0.0], [0.0, 0.0, 32.553]], "sites_fractional": [["Ga", 0.0232, 0.0193, 0.4512], ["In", 0.2338, 0.2338, 0.4525], ["Ga", 0.0191, 0.5252, 0.4566], ["In", 0.2149, 0.7472, 0.4615], ["Ga", 0.497, 0.0228, 0.4413], ["In", 0.7146, 0.2248, 0.4559], ["Ga", 0.4814, 0.513, 0.4433], ["In", 0.7292, 0.7258, 0.4537], ["As", 0.1107, 0.3761, 0.4107], ["As", 0.3761, 0.1393, 0.3997], ["As", 0.1092, 0.874, 0.4074], ["As", 0.3638, 0.6458, 0.4068], ["As", 0.6096, 0.3745, 0.4079], ["As", 0.8832, 0.1348, 0.411], ["As", 0.6129, 0.8737, 0.4085], ["As", 0.8854, 0.6263, 0.4091], ["Ga", 0.9983, 0.2537, 0.3632], ["In", 0.2461, 0.9958, 0.3612], ["Ga", 0.9959, 0.7501, 0.362], ["In", 0.2471, 0.4986, 0.3636], ["Ga", 0.5028, 0.2556, 0.3592], ["In", 0.754, 0.0012, 0.364], ["Ga", 0.4964, 0.7502, 0.3622], ["In", 0.7502, 0.4982, 0.3633], ["As", 0.1151, 0.125, 0.3167], ["As", 0.385, 0.375, 0.3167], ["As", 0.1151, 0.625, 0.3167], ["As", 0.385, 0.875, 0.3167], ["As", 0.6151, 0.125, 0.3167], ["As", 0.885, 0.375, 0.3167], ["As", 0.6151, 0.625, 0.3167], ["As", 0.885, 0.875, 0.3167], ["Ga", 0.0, 0.0, 0.2714], ["In", 0.25, 0.25, 0.2714], ["Ga", 0.0, 0.5, 0.2714], ["In", 0.25, 0.75, 0.2714], ["Ga", 0.5, 0.0, 0.2714], ["In", 0.75, 0.25, 0.2714], ["Ga", 0.5, 0.5, 0.2714], ["In", 0.75, 0.75, 0.2714], ["As", 0.1151, 0.375, 0.2262], ["As", 0.385, 0.125, 0.2262], ["As", 0.1151, 0.875, 0.2262], ["As", 0.385, 0.625, 0.2262], ["As", 0.6151, 0.375, 0.2262], ["As", 0.885, 0.125, 0.2262], ["As", 0.6151, 0.875, 0.2262], ["As", 0.885, 0.625, 0.2262], ["Ga", 0.0, 0.25, 0.181], ["In", 0.25, 0.0, 0.181], ["Ga", 0.0, 0.75, 0.181], ["In", 0.25, 0.5, 0.181], ["Ga", 0.5, 0.25, 0.181], ["In", 0.75, 0.0, 0.181], ["Ga", 0.5, 0.75, 0.181], ["In", 0.75, 0.5, 0.181], ["As", 0.1151, 0.125, 0.1357], ["As", 0.385, 0.375, 0.1357], ["As", 0.1151, 0.625, 0.1357], ["As", 0.385, 0.875, 0.1357], ["As", 0.6151, 0.125, 0.1357], ["As", 0.885, 0.375, 0.1357], ["As", 0.6151, 0.625, 0.1357], ["As", 0.885, 0.875, 0.1357], ["Ga", 0.997, 0.0009, 0.0914], ["In", 0.2487, 0.2532, 0.0876], ["Ga", 0.0147, 0.4899, 0.0892], ["In", 0.2549, 0.7457, 0.0891], ["Ga", 0.4954, 0.003, 0.0919], ["In", 0.7558, 0.2483, 0.0906], ["Ga", 0.4974, 0.4996, 0.0908], ["In", 0.7533, 0.7505, 0.0922], ["As", 0.1123, 0.3642, 0.0379], ["As", 0.3853, 0.1212, 0.0438], ["As", 0.1169, 0.8803, 0.048], ["As", 0.3873, 0.618, 0.041], ["As", 0.619, 0.3761, 0.0474], ["As", 0.8836, 0.12, 0.0439], ["As", 0.6128, 0.8761, 0.0503], ["As", 0.8962, 0.6261, 0.0506], ["Ga", 0.993, 0.1898, 0.9829], ["In", 0.2359, 0.0023, 0.998], ["Ga", 0.9924, 0.7614, 0.006], ["In", 0.2679, 0.4732, 0.9939], ["Ga", 0.5101, 0.2476, 0.0022], ["In", 0.7157, 0.0184, 0.0032], ["Ga", 0.5269, 0.7369, 0.0044], ["In", 0.7371, 0.5319, 0.0107], ["O", 0.9208, 0.4899, 0.7378], ["O", 0.0081, 0.6322, 0.6669], ["O", 0.1382, 0.2425, 0.6187], ["O", 0.6784, 0.2453, 0.6009], ["Ti", 0.8595, 0.6784, 0.6651], ["Ti", 0.1781, 0.7175, 0.9297], ["Ti", 0.3815, 0.8803, 0.9274], ["O", 0.9205, 0.6595, 0.8834], ["Ti", 0.2262, 0.4493, 0.8906], ["O", 0.9692, 0.2282, 0.5328], ["O", 0.6884, 0.3371, 0.684], ["O", 0.776, 0.2206, 0.9052], ["O", 0.8256, 0.0072, 0.7049], ["O", 0.9171, 0.4055, 0.8922], ["O", 0.6379, 0.1744, 0.7411], ["O", 0.5221, 0.2529, 0.5344], ["O", 0.6561, 0.7418, 0.8989], ["O", 0.6648, 0.0708, 0.8709], ["O", 0.6279, 0.3358, 0.944], ["O", 0.7835, 0.4198, 0.5756], ["O", 0.1945, 0.3264, 0.9189], ["O", 0.3983, 0.4436, 0.4829], ["Ti", 0.162, 0.2838, 0.7893], ["Ti", 0.963, 0.8008, 0.8654], ["O", 0.8903, 0.3129, 0.6407], ["O", 0.6892, 0.4845, 0.8762], ["Ti", 0.3966, 0.3516, 0.527], ["O", 0.7376, 0.6937, 0.5164], ["O", 0.0267, 0.6755, 0.75], ["Ti", 0.4519, 0.9803, 0.8361], ["O", 0.5338, 0.9375, 0.7931], ["O", 0.9456, 0.9959, 0.4988], ["Ti", 0.49, 0.3886, 0.924], ["O", 0.027, 0.0566, 0.6507], ["O", 0.2115, 0.7694, 0.783], ["O", 0.4739, 0.8352, 0.9653], ["O", 0.3306, 0.604, 0.5901], ["O", 0.4116, 0.1274, 0.8278], ["O", 0.2642, 0.0402, 0.6507], ["Ti", 0.2901, 0.8933, 0.671], ["O", 0.8747, 0.5194, 0.812], ["Ti", 0.9561, 0.5225, 0.861], ["O", 0.0127, 0.4236, 0.5794], ["Ti", 0.5052, 0.8728, 0.7426], ["O", 0.491, 0.3513, 0.8103], ["O", 0.4604, 0.3342, 0.7206], ["O", 0.5816, 0.4761, 0.5383], ["O", 0.022, 0.8764, 0.9115], ["O", 0.5135, 0.7261, 0.5524], ["O", 0.3169, 0.6199, 0.8266], ["O", 0.789, 0.0694, 0.7962], ["Ti", 0.7365, 0.8974, 0.6732], ["O", 0.6417, 0.6568, 0.9798], ["O", 0.125, 0.6123, 0.4791], ["Ti", 0.0572, 0.5442, 0.7084], ["O", 0.3869, 0.4367, 0.8766], ["O", 0.5166, 0.5391, 0.9289], ["O", 0.581, 0.4664, 0.626], ["Ti", 0.1512, 0.0911, 0.6198], ["O", 0.1333, 0.8666, 0.6726], ["O", 0.718, 0.9525, 0.9425], ["O", 0.8293, 0.6911, 0.7172], ["O", 0.903, 0.315, 0.9698], ["O", 0.9403, 0.1163, 0.8555], ["O", 0.4875, 0.6531, 0.6381], ["Ti", 0.6036, 0.6282, 0.524], ["Ti", 0.6579, 0.3458, 0.5524], ["O", 0.5765, 0.6201, 0.4679], ["O", 0.8888, 0.8581, 0.983], ["Ti", 0.8141, 0.3665, 0.9306], ["O", 0.207, 0.5467, 0.7307], ["O", 0.2426, 0.8346, 0.9582], ["O", 0.0835, 0.4233, 0.6756], ["Ti", 0.0372, 0.3546, 0.6284], ["Ti", 0.6329, 0.1831, 0.9145], ["O", 0.6731, 0.4284, 0.7716], ["O", 0.9245, 0.7559, 0.8075], ["O", 0.2379, 0.5564, 0.934], ["Ti", 0.245, 0.1688, 0.9238], ["O", 0.159, 0.0788, 0.4748], ["O", 0.1311, 0.1341, 0.7974], ["Ti", 0.6566, 0.5976, 0.9202], ["Ti", 0.3286, 0.4172, 0.7187], ["O", 0.1755, 0.1058, 0.8816], ["O", 0.3922, 0.2265, 0.9062], ["O", 0.5916, 0.1085, 0.4745], ["O", 0.7141, 0.6682, 0.78], ["O", 0.9341, 0.4533, 0.4953], ["O", 0.3998, 0.0104, 0.4866], ["O", 0.3501, 0.8449, 0.6235], ["Ti", 0.5899, 0.6027, 0.7646], ["O", 0.0212, 0.3472, 0.795], ["O", 0.2287, 0.3132, 0.7411], ["O", 0.859, 0.2502, 0.7445], ["Ti", 0.9112, 0.374, 0.5401], ["Ti", 0.7541, 0.379, 0.6357], ["O", 0.9283, 0.078, 0.9497], ["O", 0.8486, 0.0612, 0.577], ["O", 0.828, 0.8882, 0.8789], ["Ti", 0.0767, 0.059, 0.8413], ["Ti", 0.4157, 0.4924, 0.6191], ["O", 0.3214, 0.9051, 0.836], ["O", 0.0216, 0.9201, 0.7407], ["Ti", 0.7801, 0.1161, 0.743], ["O", 0.059, 0.9075, 0.8282], ["O", 0.634, 0.8768, 0.714], ["Ti", 0.4143, 0.7266, 0.5964], ["O", 0.3393, 0.4542, 0.6649], ["Ti", 0.2538, 0.0072, 0.5183], ["O", 0.2355, 0.8615, 0.5106], ["Ti", 0.6434, 0.4007, 0.8321], ["Ti", 0.8739, 0.64, 0.7696], ["Ti", 0.4873, 0.0944, 0.528], ["O", 0.3336, 0.7546, 0.8956], ["O", 0.1224, 0.0416, 0.5634], ["O", 0.5483, 0.5537, 0.8211], ["O", 0.3263, 0.0312, 0.9413], ["O", 0.3609, 0.0569, 0.5576], ["Ti", 0.6093, 0.3242, 0.7305], ["O", 0.7831, 0.537, 0.6497], ["O", 0.148, 0.1513, 0.9722], ["Ti", 0.9726, 0.0793, 0.5436], ["O", 0.1305, 0.7315, 0.8718], ["Ti", 0.6269, 0.5977, 0.6568], ["O", 0.5666, 0.2909, 0.874], ["O", 0.705, 0.7408, 0.6502], ["O", 0.2991, 0.2448, 0.5106], ["O", 0.3941, 0.9345, 0.7135], ["Ti", 0.4075, 0.2646, 0.8493], ["O", 0.398, 0.5182, 0.7595], ["O", 0.1092, 0.5025, 0.8602], ["O", 0.2655, 0.3338, 0.8287], ["Ti", 0.2622, 0.7584, 0.8433], ["O", 0.7759, 0.5147, 0.9483], ["O", 0.3004, 0.7398, 0.703], ["O", 0.8911, 0.8414, 0.6578], ["O", 0.0709, 0.6856, 0.9659], ["Ti", 0.7061, 0.0891, 0.5944], ["O", 0.752, 0.2972, 0.5127], ["O", 0.4124, 0.3569, 0.9735], ["Ti", 0.8958, 0.9383, 0.9358], ["Ti", 0.3032, 0.6703, 0.7483], ["O", 0.3764, 0.3894, 0.5807], ["O", 0.4725, 0.7218, 0.7589], ["Ti", 0.7923, 0.147, 0.844], ["O", 0.6793, 0.9978, 0.638], ["O", 0.5065, 0.9271, 0.8875], ["Ti", 0.0014, 0.9332, 0.683], ["Ti", 0.8809, 0.3768, 0.7755], ["O", 0.7706, 0.2971, 0.8244], ["O", 0.5987, 0.5665, 0.7096], ["Ti", 0.6718, 0.8959, 0.8949], ["Ti", 0.0557, 0.8137, 0.7762], ["O", 0.5979, 0.138, 0.9706], ["Ti", 0.4089, 0.4964, 0.8174], ["O", 0.6045, 0.0387, 0.5572]]}, "structure_after_r2scan": {"lattice_angstrom": [[11.782, 0.0, 0.0], [0.0, 11.782, 0.0], [0.0, 0.0, 32.553]], "sites_fractional": [["Ga", 0.0261, 0.018, 0.4502], ["In", 0.2442, 0.2266, 0.4527], ["Ga", 0.0232, 0.5191, 0.4554], ["In", 0.2198, 0.7394, 0.4608], ["Ga", 0.4967, 0.0185, 0.4412], ["In", 0.7141, 0.2205, 0.4562], ["Ga", 0.4842, 0.5112, 0.4399], ["In", 0.7339, 0.7261, 0.4541], ["As", 0.1152, 0.3697, 0.4114], ["As", 0.3783, 0.1341, 0.3983], ["As", 0.111, 0.87, 0.4076], ["As", 0.3659, 0.6456, 0.4052], ["As", 0.6112, 0.3704, 0.4073], ["As", 0.8846, 0.1347, 0.4111], ["As", 0.6148, 0.8714, 0.409], ["As", 0.8876, 0.625, 0.4094], ["Ga", 0.9992, 0.2531, 0.363], ["In", 0.2443, 0.9931, 0.3611], ["Ga", 0.9961, 0.7495, 0.3619], ["In", 0.2464, 0.4971, 0.3636], ["Ga", 0.5029, 0.2545, 0.3588], ["In", 0.754, 0.001, 0.3643], ["Ga", 0.4986, 0.7513, 0.3615], ["In", 0.7506, 0.4984, 0.3636], ["As", 0.1151, 0.125, 0.3167], ["As", 0.385, 0.375, 0.3167], ["As", 0.1151, 0.625, 0.3167], ["As", 0.385, 0.875, 0.3167], ["As", 0.6151, 0.125, 0.3167], ["As", 0.885, 0.375, 0.3167], ["As", 0.6151, 0.625, 0.3167], ["As", 0.885, 0.875, 0.3167], ["Ga", 0.0, 0.0, 0.2714], ["In", 0.25, 0.25, 0.2714], ["Ga", 0.0, 0.5, 0.2714], ["In", 0.25, 0.75, 0.2714], ["Ga", 0.5, 0.0, 0.2714], ["In", 0.75, 0.25, 0.2714], ["Ga", 0.5, 0.5, 0.2714], ["In", 0.75, 0.75, 0.2714], ["As", 0.1151, 0.375, 0.2262], ["As", 0.385, 0.125, 0.2262], ["As", 0.1151, 0.875, 0.2262], ["As", 0.385, 0.625, 0.2262], ["As", 0.6151, 0.375, 0.2262], ["As", 0.885, 0.125, 0.2262], ["As", 0.6151, 0.875, 0.2262], ["As", 0.885, 0.625, 0.2262], ["Ga", 0.0, 0.25, 0.181], ["In", 0.25, 0.0, 0.181], ["Ga", 0.0, 0.75, 0.181], ["In", 0.25, 0.5, 0.181], ["Ga", 0.5, 0.25, 0.181], ["In", 0.75, 0.0, 0.181], ["Ga", 0.5, 0.75, 0.181], ["In", 0.75, 0.5, 0.181], ["As", 0.1151, 0.125, 0.1357], ["As", 0.385, 0.375, 0.1357], ["As", 0.1151, 0.625, 0.1357], ["As", 0.385, 0.875, 0.1357], ["As", 0.6151, 0.125, 0.1357], ["As", 0.885, 0.375, 0.1357], ["As", 0.6151, 0.625, 0.1357], ["As", 0.885, 0.875, 0.1357], ["Ga", 0.9982, 0.9981, 0.0914], ["In", 0.2479, 0.2537, 0.0883], ["Ga", 0.0152, 0.4872, 0.0894], ["In", 0.2563, 0.7436, 0.0893], ["Ga", 0.4979, 0.9995, 0.0919], ["In", 0.7565, 0.248, 0.0899], ["Ga", 0.4996, 0.4969, 0.0906], ["In", 0.7555, 0.7484, 0.0915], ["As", 0.1094, 0.3596, 0.038], ["As", 0.386, 0.1198, 0.045], ["As", 0.1173, 0.8767, 0.0482], ["As", 0.3866, 0.6124, 0.0411], ["As", 0.6181, 0.3728, 0.0456], ["As", 0.8827, 0.1146, 0.0432], ["As", 0.6116, 0.8706, 0.0488], ["As", 0.8959, 0.6202, 0.049], ["Ga", 0.9877, 0.1787, 0.9808], ["In", 0.2349, 0.0085, 1.0], ["Ga", 0.9987, 0.7527, 0.0056], ["In", 0.2705, 0.4635, 0.9956], ["Ga", 0.5088, 0.2403, 0.0013], ["In", 0.7131, 0.0158, 0.0023], ["Ga", 0.5226, 0.7312, 0.0031], ["In", 0.7348, 0.5289, 0.0082], ["O", 0.9174, 0.4753, 0.7346], ["O", 0.01, 0.622, 0.6656], ["O", 0.1425, 0.2283, 0.6165], ["O", 0.6856, 0.2402, 0.6003], ["Ti", 0.8614, 0.668, 0.6623], ["Ti", 0.144, 0.7673, 0.9236], ["Ti", 0.3715, 0.8867, 0.9277], ["O", 0.9086, 0.651, 0.8803], ["Ti", 0.2207, 0.4328, 0.8892], ["O", 0.9725, 0.2188, 0.5306], ["O", 0.6915, 0.3266, 0.6833], ["O", 0.7738, 0.2128, 0.9025], ["O", 0.822, 0.9923, 0.704], ["O", 0.9119, 0.3953, 0.89], ["O", 0.6374, 0.1583, 0.7396], ["O", 0.5357, 0.2548, 0.536], ["O", 0.6487, 0.734, 0.8961], ["O", 0.6648, 0.059, 0.8703], ["O", 0.6247, 0.3287, 0.9408], ["O", 0.7914, 0.4157, 0.5754], ["O", 0.1788, 0.2955, 0.9072], ["O", 0.3993, 0.451, 0.4813], ["Ti", 0.1679, 0.2681, 0.784], ["Ti", 0.9488, 0.7875, 0.8594], ["O", 0.8949, 0.2984, 0.6392], ["O", 0.685, 0.476, 0.8733], ["Ti", 0.4179, 0.3582, 0.5247], ["O", 0.7285, 0.6958, 0.5173], ["O", 0.0242, 0.6588, 0.7495], ["Ti", 0.4481, 0.9652, 0.8329], ["O", 0.5377, 0.9248, 0.7914], ["O", 0.9469, 0.9876, 0.4971], ["Ti", 0.4832, 0.3784, 0.922], ["O", 0.0239, 0.0487, 0.6495], ["O", 0.2079, 0.7532, 0.7802], ["O", 0.4535, 0.8258, 0.9656], ["O", 0.3211, 0.5966, 0.5907], ["O", 0.407, 0.1124, 0.8259], ["O", 0.2663, 0.0311, 0.65], ["Ti", 0.292, 0.8841, 0.6686], ["O", 0.8757, 0.5033, 0.8092], ["Ti", 0.953, 0.5121, 0.8594], ["O", 0.0193, 0.4116, 0.5786], ["Ti", 0.5045, 0.859, 0.7411], ["O", 0.4925, 0.3388, 0.8082], ["O", 0.4622, 0.3234, 0.7184], ["O", 0.5793, 0.4714, 0.5357], ["O", 0.0174, 0.8618, 0.909], ["O", 0.4908, 0.7181, 0.5434], ["O", 0.3152, 0.6061, 0.828], ["O", 0.7882, 0.0548, 0.7956], ["Ti", 0.7357, 0.8863, 0.6708], ["O", 0.6359, 0.6516, 0.9768], ["O", 0.1285, 0.6059, 0.478], ["Ti", 0.0571, 0.531, 0.7065], ["O", 0.3831, 0.4209, 0.8734], ["O", 0.5117, 0.5294, 0.926], ["O", 0.5834, 0.4539, 0.6233], ["Ti", 0.1504, 0.0771, 0.6188], ["O", 0.1343, 0.8544, 0.6664], ["O", 0.7131, 0.9366, 0.9421], ["O", 0.8307, 0.6816, 0.7146], ["O", 0.896, 0.3033, 0.9677], ["O", 0.9425, 0.1132, 0.8533], ["O", 0.4972, 0.6441, 0.6283], ["Ti", 0.5965, 0.6253, 0.5204], ["Ti", 0.6656, 0.3461, 0.552], ["O", 0.585, 0.6143, 0.464], ["O", 0.8916, 0.8451, 0.9812], ["Ti", 0.8087, 0.3579, 0.9287], ["O", 0.2061, 0.5326, 0.729], ["O", 0.219, 0.8709, 0.9545], ["O", 0.0861, 0.4114, 0.6736], ["Ti", 0.0412, 0.3405, 0.6266], ["Ti", 0.6305, 0.1756, 0.9125], ["O", 0.6668, 0.418, 0.7685], ["O", 0.916, 0.7448, 0.8039], ["O", 0.2407, 0.509, 0.9349], ["Ti", 0.2399, 0.155, 0.9204], ["O", 0.1613, 0.0768, 0.4757], ["O", 0.1373, 0.1205, 0.7957], ["Ti", 0.6508, 0.5894, 0.9179], ["Ti", 0.3296, 0.4041, 0.7159], ["O", 0.1796, 0.0676, 0.8808], ["O", 0.389, 0.2189, 0.9034], ["O", 0.5846, 0.1111, 0.474], ["O", 0.7111, 0.6513, 0.7766], ["O", 0.9393, 0.4479, 0.495], ["O", 0.397, 0.004, 0.486], ["O", 0.3531, 0.8369, 0.6214], ["Ti", 0.5861, 0.5867, 0.7613], ["O", 0.0279, 0.3345, 0.7903], ["O", 0.2295, 0.295, 0.7348], ["O", 0.8594, 0.2339, 0.7432], ["Ti", 0.9163, 0.3652, 0.5387], ["Ti", 0.7588, 0.3648, 0.6348], ["O", 0.9224, 0.0646, 0.9479], ["O", 0.8413, 0.0534, 0.5733], ["O", 0.8228, 0.8795, 0.8773], ["Ti", 0.0762, 0.0483, 0.839], ["Ti", 0.4176, 0.4871, 0.6165], ["O", 0.3227, 0.8843, 0.8295], ["O", 0.0249, 0.903, 0.7368], ["Ti", 0.7795, 0.1006, 0.7423], ["O", 0.0463, 0.9018, 0.8237], ["O", 0.6301, 0.8599, 0.7106], ["Ti", 0.4069, 0.718, 0.5913], ["O", 0.3438, 0.4487, 0.663], ["Ti", 0.2525, 0.9961, 0.5173], ["O", 0.2366, 0.8499, 0.5109], ["Ti", 0.6416, 0.3899, 0.8296], ["Ti", 0.8705, 0.6238, 0.7662], ["Ti", 0.4728, 0.1032, 0.5262], ["O", 0.3005, 0.7635, 0.8971], ["O", 0.1166, 0.0285, 0.5633], ["O", 0.5437, 0.5411, 0.8183], ["O", 0.3412, 0.0385, 0.9436], ["O", 0.3526, 0.053, 0.5568], ["Ti", 0.6105, 0.3084, 0.729], ["O", 0.7849, 0.5257, 0.6486], ["O", 0.1426, 0.1428, 0.969], ["Ti", 0.9698, 0.0695, 0.5422], ["O", 0.1132, 0.7252, 0.8627], ["Ti", 0.6305, 0.5857, 0.6529], ["O", 0.5652, 0.2785, 0.8716], ["O", 0.7086, 0.7294, 0.6468], ["O", 0.3417, 0.2324, 0.5057], ["O", 0.3928, 0.9215, 0.7126], ["Ti", 0.4071, 0.2516, 0.8469], ["O", 0.3948, 0.5057, 0.7575], ["O", 0.1043, 0.4948, 0.8587], ["O", 0.2716, 0.3229, 0.8211], ["Ti", 0.2549, 0.7429, 0.8409], ["O", 0.7715, 0.5075, 0.9456], ["O", 0.2975, 0.7265, 0.6996], ["O", 0.8918, 0.8311, 0.6549], ["O", 0.0813, 0.6862, 0.9634], ["Ti", 0.6999, 0.0824, 0.592], ["O", 0.7585, 0.2967, 0.512], ["O", 0.4118, 0.3455, 0.9724], ["Ti", 0.8872, 0.9252, 0.935], ["Ti", 0.3016, 0.6582, 0.745], ["O", 0.3772, 0.3869, 0.5774], ["O", 0.4688, 0.7088, 0.7567], ["Ti", 0.7925, 0.1369, 0.8426], ["O", 0.6789, 0.9869, 0.6357], ["O", 0.4977, 0.9178, 0.8861], ["Ti", 0.0042, 0.9197, 0.6794], ["Ti", 0.8863, 0.3619, 0.7732], ["O", 0.769, 0.2851, 0.8213], ["O", 0.5936, 0.5606, 0.7055], ["Ti", 0.6652, 0.888, 0.8933], ["Ti", 0.0538, 0.8003, 0.774], ["O", 0.5988, 0.133, 0.969], ["Ti", 0.4048, 0.4817, 0.8153], ["O", 0.5919, 0.0436, 0.5564]]}, "definitions": "The barrier for holes is the channel's valence edge less the insulator's, and that for electrons is the insulator's conduction edge less the channel's. By our own rule, the glass's valence edge passes over one filled level for every 20 anions, which in oxides usually puts it 0.2 to 0.7 eV under the highest, and with nitrogen can put it further. Its conduction edge passes over up to as many empty levels that are spread over fewer than ten atoms.", "run_times": ["r²SCAN and HSE06 on the channel's crystal in our DFT code (8 atoms): 279 s on 16 vCPUs (AMD EPYC).", "melt, quench and vibrations of the glass with PET-MAD, 6 runs (105 atoms): 1,273 to 3,228 s each on 4 vCPUs (AMD EPYC, Intel Xeon).", "r²SCAN relaxation of the glass in our DFT code, 6 runs (105 atoms): 143 to 1,404 s each on 16 vCPUs (AMD EPYC, Intel Xeon).", "levels of the glass in our DFT code, once with HSE06 and twice with dielectric-dependent PBE0, 6 runs (105 atoms): 282 to 732 s each on 16 vCPUs (AMD EPYC).", "melt and quench of the insulator on the channel with PET-MAD, 10 runs (244 atoms): 633 to 1,778 s each on 16 vCPUs (AMD EPYC, Intel Xeon).", "r²SCAN relaxation of the stack in our DFT code, 10 runs (244 atoms): 227 to 1,178 s each on 16 vCPUs (AMD EPYC, Intel Xeon)."]}